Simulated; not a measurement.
{"material": "amorphous Sb₃₇S₆₃", "nominal_atomic_percent": {"S": 63.0, "Sb": 37.0}, "how_its_cells_were_made": "A learned potential (a NEP) cooled 6 melts of about 100 atoms (starting temperature 1200 K) at 0.7 K/ps, under 0.3 GPa, and another, PET-MAD, annealed them. VASP, in r²SCAN+rVV10 without spin, then relaxed each glass's atoms and volume at 0 K. The melts were cooled under a load, which was chosen to bring six trial glasses near their measured densities. So fast a quench leaves more disorder than a real glass has, and the composition may really crystallise or unmix.", "cell": "Number 6 of 6. One cell's values scatter about the glass's.", "atoms_in_the_cell": {"S": 64, "Sb": 38}, "structure": {"method": "A learned potential's quench, last relaxed in r²SCAN+rVV10 by our DFT code.", "cubic_cell_side_angstrom": 13.913, "positions_angstrom": {"S": [[10.32, 13.47, 6.37], [7.21, 13.85, 4.7], [6.04, 6.34, 4.47], [4.56, 12.81, 2.44], [9.36, 0.36, 1.31], [1.04, 2.7, 3.35], [10.22, 9.41, 4.15], [5.41, 8.04, 1.38], [2.14, 7.76, 2.81], [6.68, 12.99, 12.91], [11.18, 10.23, 10.69], [5.53, 13.47, 7.97], [6.53, 1.99, 10.41], [4.86, 7.78, 11.64], [9.88, 8.1, 0.58], [0.96, 0.09, 13.39], [5.7, 8.35, 7.69], [1.74, 2.28, 8.3], [12.94, 5.17, 4.34], [1.07, 10.13, 5.49], [11.48, 11.36, 1.25], [6.22, 10.89, 10.21], [2.41, 2.9, 11.86], [11.29, 7.34, 8.92], [7.5, 3.92, 1.97], [9.39, 2.06, 12.55], [2.92, 5.04, 5.86], [11.4, 1.48, 9.12], [12.98, 1.56, 5.83], [9.31, 4.45, 10.06], [6.78, 4.98, 12.63], [3.79, 10.55, 13.68], [12.13, 6.25, 12.11], [8.66, 13.29, 9.82], [11.3, 4.35, 7.37], [10.07, 2.47, 4.32], [4.24, 5.16, 1.63], [1.27, 11.26, 1.87], [8.04, 11.03, 1.82], [8.35, 2.25, 7.5], [0.89, 5.12, 0.21], [4.82, 10.89, 5.35], [7.93, 11.06, 7.07], [12.15, 13.44, 11.47], [5.22, 2.09, 13.81], [3.05, 10.69, 8.22], [3.81, 13.56, 10.95], [0.4, 8.39, 6.37], [11.63, 3.43, 1.38], [9.78, 6.01, 3.47], [5.18, 2.68, 6.95], [13.82, 8.64, 0.05], [11.36, 10.12, 7.0], [13.63, 12.73, 7.9], [0.88, 11.6, 10.6], [8.75, 7.08, 6.89], [0.13, 5.99, 8.38], [1.55, 8.11, 10.3], [12.58, 0.32, 2.74], [12.87, 2.97, 11.83], [4.43, 2.31, 3.32], [1.46, 13.27, 5.03], [8.66, 7.67, 11.45], [3.89, 5.13, 9.47]], "Sb": [[5.02, 5.11, 7.18], [6.49, 1.69, 2.06], [3.65, 10.44, 2.3], [7.95, 4.61, 4.3], [0.11, 9.16, 2.45], [2.12, 7.35, 8.01], [6.25, 13.38, 10.53], [9.56, 10.46, 13.86], [12.46, 2.82, 3.62], [2.85, 2.55, 6.07], [11.4, 12.8, 9.05], [8.68, 8.13, 2.74], [12.8, 9.3, 8.94], [11.52, 1.15, 0.4], [10.95, 7.8, 5.93], [1.19, 0.24, 2.77], [2.91, 10.18, 10.61], [8.99, 1.99, 10.05], [13.65, 4.29, 6.59], [9.42, 8.9, 9.44], [9.88, 12.42, 2.85], [13.22, 11.93, 5.62], [13.69, 11.88, 12.74], [3.07, 7.04, 0.59], [10.73, 2.05, 6.67], [3.18, 3.03, 1.25], [7.05, 8.29, 5.61], [0.39, 4.96, 11.66], [12.7, 6.5, 0.52], [3.7, 2.68, 9.76], [5.94, 9.28, 13.27], [0.51, 1.19, 11.19], [5.51, 10.83, 7.8], [7.94, 13.5, 7.04], [6.68, 6.38, 10.64], [4.73, 13.28, 4.85], [9.24, 4.6, 12.53], [4.3, 13.53, 13.4]]}}, "density": {"method": "The volume that VASP's r²SCAN+rVV10 gave after the learned potential's quench.", "known_error": "It was about 4% under the measured density in 32 chalcogenide glasses and films.", "g_per_cm3": 4.12}, "thermal_conductivity": {"method": "Calculated by the harmonic theory of Allen and Feldman, in r²SCAN+rVV10 without spin, by our plane-wave PAW DFT code. That relaxed the cell's atoms again at its volume, to 0.003 eV/Å, and found its force constants by perturbation theory, at 300 eV and Γ. They were interpolated to 4×4×4 wavevectors. The long-ranged forces of the Born charges are left out in this cell, where the filled and empty levels at that k-point, which may be a defect's, lie within 0.5 eV, and the levels there are smeared by 0.05 eV. A mode's diffusivity sums its couplings to the others by the heat flux, and we gave that sum's delta function a Gaussian's standard deviation of 0.5 meV, which is four spacings of the lower half of the modes. The modes have Bose–Einstein statistics, and the structure is frozen at every temperature. Anharmonicity, the long free paths of sound waves, any electrons' heat and a film's interfaces are left out.", "known_error": "It usually reads low, and it failed its check on changes. For about 35 chalcogenide glasses and films at room temperature, it gave a median of about 0.75 of the measured value, and 0.6 to 1.15 for eight in ten. Most bulk selenides read about 0.7, as did Ge₂Sb₂Te₅, the best-measured film, while one laboratory's films and two Te-rich glasses mostly read high. It followed the changes among bulk Ge–Ga–Se glasses, but among like tellurides it did worse than assuming none. Other temperatures are unchecked, and many such glasses soften or crystallise below 600 K.", "at_300_k_w_per_m_k": 0.207, "along_x_y_and_z_at_300_k_w_per_m_k": [0.202, 0.227, 0.192], "by_temperature_w_per_m_k": {"100 K": 0.161, "150 K": 0.184, "200 K": 0.197, "250 K": 0.203, "300 K": 0.207, "400 K": 0.212, "500 K": 0.214, "600 K": 0.215}}, "run_times": ["r²SCAN+rVV10 relaxation, perturbation theory and Allen–Feldman sums in our DFT code (102 atoms): 532 s on 16 vCPUs (AMD EPYC)."]}